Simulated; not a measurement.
{"formula": "Y3Al5O12", "space_group": "Ia-3d", "property": "point defect", "of": {"defect": "Mg on Y's site"}, "method": {"name": "HSE06 supercell at one k-point, with the atoms relaxed from where r²SCAN left them after a search in PBEsol, and corrected for its size, with r²SCAN's changes of energy in a larger supercell of 160 atoms", "program": "VASP 6.6.1, with our DFT code for the band gap and the permittivities, and pydefect 0.10.1 for the correction", "known_error": "Only two deep acceptors' levels were checked, which were 0.06 and 0.13 eV deeper than measured; it binds localised holes less deeply than our study in r²SCAN, by up to 2 eV in the widest gaps; those tests had no larger supercell and no relaxation in the hybrid."}, "notes": ["This Mg has no valence electron left to give once the defect's charge is −1, so at +1 the further holes are on the host's atoms, some of which may have formed a new bond. Only the nearest neighbours are listed, so longer bonds may be left out.", "The remaining notes are on the crystal's structure and ground state.", "The gap in r²SCAN is typically 20 to 30% too narrow, by our tests."], "caution": "Some of these results are doubtful; see the notes after them.", "values": {"host_band_gap_eV": 6.31, "stable_charges": [1, 0, -1], "transition_levels": [{"charges": "+1/0", "above_valence_band_eV": 0.94, "below_conduction_band_eV": 5.37}, {"charges": "0/-1", "above_valence_band_eV": 0.99, "below_conduction_band_eV": 5.32}], "capture_of_a_carrier": {"charge_before": 0, "captures": "electron", "zero_phonon_line_eV": 5.32, "relaxation_energy_eV": 1.39, "mean_phonon_energy_meV": 66, "huang_rhys_factor": 21.2, "classical_barrier_to_nonradiative_capture_eV": 2.78, "emission_peak_if_radiative_eV": 3.93, "emission_width_at_300_K_eV": 0.77}}, "structure": {"cell": {"a": 12.01}, "sites": [["Y", "24c", 0.125, 0, 0.25], ["Al", "16a", 0, 0, 0], ["Al", "24d", 0.375, 0, 0.25], ["O", "96h", 0.0307, 0.0504, 0.6489]], "relaxed_in": "r²SCAN", "starting_structure": "a measured one from the Crystallography Open Database"}, "ground_state": {"method": "r²SCAN", "program": "our DFT code", "energy_above_hull_meV_per_atom": 0, "magnetic_order": "none"}, "notes_on_the_results": {"notes": ["Charges from +3 to −1 were calculated, in a supercell of 80 atoms whose images lie 10.4 Å apart. There, at one mean-value k-point, away from Γ, VASP relaxed 26 defect structures with PBEsol, and then, with r²SCAN, the best at each charge that the defect held. A relaxation stops, often at its first step in the second functional, once it is predicted to gain under 4 meV more in the first or 8 meV in the second, and that gain is counted. One that runs out of steps may have up to 50 meV left. The size correction (after Kumagai and Oba) uses a static permittivity of 11.1.", "VASP then relaxed the perfect cell and six of the defect's structures in HSE06, on the same lattice. The perfect cell's atoms moved by up to 0.01 Å, which gained 0.02 eV, and the defect's structures were given the same moves beforehand. The valence-band top is the perfect cell's highest level, moved by r²SCAN's step from its k-point to the true top. The gap of 6.31 eV is HSE06's by our DFT code on r²SCAN's structure, plus the 0.05 eV by which relaxing widened it at the cell's k-point.", "With r²SCAN, VASP also relaxed the states that are stable or nearly so in a larger supercell, of 160 atoms whose images lie 12.0 Å apart, and corrected them likewise. That changed their energies by 0.00 eV at +1, 0.00 eV at 0 and 0.00 eV at −1. HSE06 wasn't run in that cell, and its energies at those charges are given the same changes.", "As the Fermi level rises through the gap, the defect's charge goes from +1 to 0, then −1. (+1/0) lies 0.94 eV above the valence-band top and 5.37 eV below the conduction-band bottom. (0/−1) lies 0.99 eV above the valence-band top and 5.32 eV below the conduction-band bottom.", "Counting from the valence-band top, the study from r²SCAN's energies, in HSE06's gap of 6.26 eV on r²SCAN's structure, has (+1/0) unsettled at 0.14 eV; (0/−1) at 1.63 eV. That study's energy at a charge of 0 isn't plain r²SCAN's, whose self-interaction tends to spread a carrier. The trapped hole's energy is taken from its orbital, as calculated in the same structure without that carrier.", "At a charge of −1, it has 8 O at 2.23 to 2.52 Å, where Y had 8 O at 2.30 to 2.44 Å. At a charge of 0, with one unpaired electron and 71% of the atoms' spin on one O, it has 5 O at 2.08 to 2.21 Å, where Y had 8 O at 2.30 to 2.44 Å (of which 3 O are now 2.80 to 2.91 Å away), and lies 0.5 Å off the site. At a charge of +1, it has 8 O at 2.15 to 2.62 Å, where Y had 8 O at 2.30 to 2.44 Å, and lies 0.4 Å off the site, and 2 O atoms have moved 0.7 Å off their sites.", "The defect's own relaxation in HSE06 gained 0.46 eV at +3, 0.11 eV at +2, 0.05 eV at +1, 0.01 eV at 0 and 0.00 eV at −1. With self-interaction taken out, the study in r²SCAN traps a hole 1.63 eV from the valence-band top, at a charge of 0. Methods can differ by half an eV or more on such a carrier, even on one structure.", "At a charge of 0 the defect can capture an electron from the conduction-band bottom, which frees 5.32 eV. The atoms then move, by 3.3 amu^½ Å in mass-weighted distance, and give 1.39 eV to phonons, so the emission peaks at 3.93 eV. Of that relaxation, 0.38 eV is the correction for the cell's size, mostly for the ions' polarisation beyond it. The motion and its forces are only those within the cell. By the forces that set off that motion, the phonons' mean energy is 66 meV, and so the Huang–Rhys factor is 21. That makes the band 0.71 eV wide at half its height in the cold, and 0.77 eV at 300 K. The two states' parabolas cross 2.8 eV up, which is the classical barrier to capture without light. Any error in HSE06's gap passes into these energies. Stiff modes rule the phonons' mean energy, so the Huang–Rhys factor is a lower bound. In our one test, HSE06 put the emission of C in GaN 0.6 eV too low.", "The charge 0 is stable by only 0.03 eV, which is within this method's error, so it may not be stable at all. In the study in r²SCAN, the last hole at a charge of +1 is bound hardly more deeply, if at all, than one that traps itself in the perfect crystal, which gains 0.69 eV with its self-interaction avoided. So it may belong or pass to the host, and that charge may not be stable. HSE06 often makes so wide a gap too narrow, by a few tenths of an eV or, in the widest, by over 2 eV, so levels may lie further from one edge or both than is given, and one just inside the true gap may be missed."]}, "run_times": {"this_property": ["Our DFT code, r²SCAN single point (80 atoms, 3×3×3 k-mesh): 9 s on 16 vCPUs (AMD EPYC).", "Our DFT code, HSE06 single point with band energies (80 atoms, 2×2×2 k-mesh, bands at 1 k-point): 2.5 min on 32 vCPUs (AMD EPYC).", "Our DFT code, r²SCAN single point with band energies (80 atoms, 3×3×3 k-mesh, bands at 4 k-points): 14 s on 16 vCPUs (AMD EPYC).", "Our DFT code, r²SCAN DFPT Γ-point phonons, permittivity and Born charges with their ground state (80 atoms, 3×3×3 k-mesh, further k-points of its own for the field's response): 4.8 min on 16 vCPUs (AMD EPYC).", "pydefect, finite-size charge corrections, 42 runs: 1 to 3 s each on 4 vCPUs, summing to 85 s.", "Its runs, timed or not, include those on the perfect crystal, and the semilocal search for the defect's structures."]}}